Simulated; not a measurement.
{"formula": "BeO", "space_group": "P6_3mc", "property": "relaxed structure and ground state", "method": {"name": "PBE", "program": "VASP 6.6.1", "in_general": "The crystal is relaxed with density functional theory in VASP, a plane-wave PAW code, using PBE, a GGA functional, with spin. DFT starts from a learned potential's guess (PET-MAD or PET-OMat) where that lies near the starting structure, and from the starting structure too where the guess goes far. A few collinear magnetic orders are tried wherever a moment survives, and the relaxation keeps the starting symmetry unless such an order lowers it. All this is at 0 K, for perfectly ordered crystals, without zero-point energy, spin–orbit coupling, a Hubbard U or long-range dispersion forces. VASP gives the energies, forces and stresses, and our own optimiser moves the atoms and the cell, with the stress corrected for the finite cutoff."}, "structure": {"cell": {"a": 2.716, "c": 4.411}, "sites": [["Be", "2b", "1/3", "2/3", 0], ["O", "2b", "1/3", "2/3", 0.3778]], "relaxed_in": "PBE", "starting_structure": "a measured one from the Crystallography Open Database", "before_relaxation": {"space_group": "P6_3mc", "cell": {"a": 2.698, "c": 4.38}, "sites": [["Be", "2b", "1/3", "2/3", 0], ["O", "2b", "1/3", "2/3", 0.378]]}}, "values": {"volume_Å3_per_atom": 7.05, "density_g_per_cm3": 2.95, "formation_energy_eV_per_atom": -2.722, "band_gap_eV": 7.39, "least_direct_gap_eV": 7.39, "magnetic_order": "none"}, "measured": ["Measured at an unlisted temperature: a = 2.698 Å and c = 4.380 Å (Wyckoff, Crystal Structures, volume 1, 1963; COD 9008861). The relaxed volume is 2.1% larger. In the measured cell, the relaxed fractional coordinates put every atom within 0.01 Å of its measured place."], "notes_on_the_results": {"notes": ["Relaxed BeO: space group P6_3mc, 4 atoms in the primitive cell, 7.05 Å³ per atom, 2.95 g/cm³", "Neighbours: Be has 4 O (3 at 1.66 and 1 at 1.67 Å) [BeO₄ tetrahedron]. O has 4 Be (3 at 1.66 and 1 at 1.67 Å). The shortest Be–Be distance is 2.71 Å.", "Formation energy: −2.722 eV per atom, from hcp Be (space group P6_3/mmc) and O₂ molecules.", "Magnetism: no moments survive from a start with parallel spins.", "Band gap (PBE): 7.39 eV, direct, at Γ."]}, "run_times": {"this_calculation": ["VASP, PBE single point, 2 runs (4 atoms): 5 s (245 k-points, spin-polarised, light settings) and 6 s (847 k-points) on 16 vCPUs.", "The learned potential PET-OMat, finite-difference Hessian to precondition DFT's relaxation (4 atoms): 9 s on 4 vCPUs (AMD EPYC).", "VASP, PBE relaxation (4 atoms, 245 k-points, 2 steps): 7 s on 16 vCPUs (AMD EPYC).", "VASP, PBE single point with band energies (4 atoms, 405 k-points, bands at 177 k-points): 7 s on 16 vCPUs (Intel Xeon).", "Together these used 7.3 vCPU-minutes."]}}